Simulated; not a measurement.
{"formula": "Ca8Ir2Sn", "space_group": "C2", "property": "plasma frequency and Fermi velocity", "method": {"name": "r²SCAN", "program": "The DFT code and BoltzTraP2 26.3.1", "known_error": "In our tests on 28 metals, its plasma frequencies missed the measured ones by 13% in the median and were mostly too high, most of all in the magnets Fe and FeSn, at 1.7 and 2.6 times the measured."}, "notes": ["BoltzTraP2 interpolated the bands from 1268 irreducible k-points. The sums over the Fermi surface are at 300 K, without spin–orbit coupling. The plasma frequency is Drude's, unscreened. All electrons are taken to have one mean free path λ, which isn't calculated. Correlations that make electrons heavier are left out."], "values": {"plasma_frequency_eV": 1.88, "rms_fermi_velocity_1e5_m_per_s": 2.85, "resistivity_times_mean_free_path_1e-16_ohm_m2": 43.4, "lowest_plasma_frequency_eV": 1.53, "highest_plasma_frequency_eV": 2.22, "resistivity_times_mean_free_path_along_best_axis_1e-16_ohm_m2": 32.5, "resistivity_times_mean_free_path_along_worst_axis_1e-16_ohm_m2": 62.5}, "structure": {"cell": {"a": 9.221, "b": 13.581, "c": 6.721, "beta": 124.71}, "sites": [["Ca", "4c", 0.1057, 0, 0.3084], ["Ca", "4c", 0.1534, 0.3689, 0.8996], ["Ca", "4c", 0.2045, 0.642, 0.0151], ["Ca", "4c", 0.2104, 0.7482, 0.5155], ["Ir", "2a", 0, 0.1948, 0], ["Ir", "2a", 0, 0.8169, 0], ["Sn", "2b", 0, 0.5438, 0.5]], "relaxed_in": "r²SCAN", "starting_structure": "a calculated one from the Alexandria database"}, "ground_state": {"method": "r²SCAN", "program": "dft", "energy_above_hull_meV_per_atom": 89, "magnetic_order": "none"}, "notes_on_the_results": {"notes": ["The plasma frequency is 2.22 eV at 10° from the normal to the bc plane, 1.83 at 10° from c and 1.53 along b, with a root mean square of 1.88. On their own k-mesh, these sums have 0.52 states per eV and atom at the Fermi level.", "The resistivity times λ is 32.5 × 10⁻¹⁶ Ω m² at 7° from the normal to the bc plane, 44.5 at 7° from c and 62.5 along b, with a harmonic mean of 43.4."]}, "run_times": {"this_property": ["r²SCAN single point with band energies, 7 runs (11 atoms, 120 k-points): from 18 s (bands at 72 k-points) to 2.4 min (bands at 1,268 k-points) on 16 vCPUs, summing to 6.1 min.", "BoltzTraP2, band interpolation and Boltzmann transport, 4 runs (11 atoms, 5 bands): from 3 s (72 irreducible k-points) to 8 s (1,268 irreducible k-points) on 4 vCPUs (AMD EPYC), summing to 18 s.", "Together these used 99 vCPU-minutes."]}}